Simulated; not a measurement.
{"formula": "La2MgTe4", "space_group": "I-42d", "property": "band gap under pressure", "method": {"name": "r²SCAN+rVV10, from cells of slightly less and more volume with the shape and atoms relaxed, at 0 K", "program": "dft", "known_error": "In our tests of r²SCAN on nine mostly stiff crystals without moments, the gap's dE/d ln V was on average 1.0 eV from the measured one and its dE/dP 7 meV per GPa, though a soft crystal's error per GPa can be many times that."}, "notes": ["The slopes leave out spin–orbit coupling, which can change them.", "The remaining notes are on the crystal's structure and ground state.", "The gap in r²SCAN+rVV10 is typically 20 to 30% too narrow, by our tests.", "With spin–orbit coupling a gap in r²SCAN+rVV10 is usually too narrow, so it needn't be nearer the real one than the gap without."], "caution": "Some of these results are doubtful; see the notes after them.", "values": {"gap_slope_with_pressure_meV_per_GPa": -32.2, "gap_slope_with_log_volume_eV": 1.37, "least_direct_gap_slope_with_log_volume_eV": 1.37, "hydrostatic_bulk_modulus_GPa": 42.5}, "structure": {"cell": {"a": 9.357, "c": 10.041}, "sites": [["Mg", "4a", 0, 0, 0], ["La", "8d", 0.379, 0.25, 0.125], ["Te", "16e", 0.0692, 0.1986, 0.3058]], "relaxed_in": "r²SCAN+rVV10", "starting_structure": "a guess, made by putting other elements into a known structure and scaling its cell"}, "ground_state": {"method": "r²SCAN+rVV10", "program": "dft", "energy_above_hull_meV_per_atom": 87, "band_gap_eV": 1.34, "band_gap_with_spin_orbit_eV": 1.08, "magnetic_order": "none"}, "notes_on_the_results": {"notes": ["With 2% less and more volume (steps of 0.02 in ln V), and the shape and atoms relaxed, the pressure changes by +0.90 and −0.80 GPa, which is a bulk modulus of 42.5 GPa. Each 1% of volume changes a by 0.32% and c by 0.36%.", "The r²SCAN+rVV10 gap changes by −28 meV when squeezed and by +26 meV when stretched, so dE/d ln V is 1.37 eV and dE/dP is −32.2 meV per GPa.", "The gap stays direct, so the least direct gap has nearly the same slope.", "A small strain leads to a lower energy, so the structure may be unstable, and these results are for it with its symmetry kept."]}, "run_times": {"this_property": ["r²SCAN+rVV10 relaxation in a fixed cell, 5 runs (14 atoms, 5×5×5 k-mesh): from 12 s (1 step) to 32 s (5 steps) on 16 vCPUs (AMD EPYC), summing to 1.8 min.", "r²SCAN+rVV10 single point with band energies, 3 runs (14 atoms, 3×3×3 k-mesh): from 11 s (bands at 32 k-points) to 11 s (bands at 28 k-points) on 16 vCPUs (AMD EPYC), summing to 33 s.", "Together these used 37 vCPU-minutes."]}}